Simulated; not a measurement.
{"formula": "BaSe3", "space_group": "P-42_1m", "property": "point defect", "of": {"defect": "N on Se's site", "site": ["Se", "2c", 0, 0.5, 0.1713]}, "method": {"name": "r²SCAN+rVV10 supercell at one k-point, searched from several starting structures in PBEsol, corrected for its size, and set against HSE06's band edges", "program": "VASP 6.6.1, with our DFT code for the band edges and the permittivity, and pydefect 0.10.1 for the correction", "known_error": "Twenty-four acceptors' levels were 0.26 eV from measured ones on average, and mostly too deep; formation energies were 0.5 eV off for Schottky and Frenkel pairs, nearly all in halides, and a like calculation of neutral oxygen vacancies was 0.8 eV off."}, "notes": ["N₂ is taken as no richer than at 1000 K and 1 bar, and all else is at 0 K.", "The remaining notes are on the crystal's structure and ground state.", "The gap in r²SCAN+rVV10 is typically 20 to 30% too narrow, by our tests."], "caution": "Some of these results are doubtful; see the notes after them.", "structure": {"cell": {"a": 7.297, "c": 4.233}, "sites": [["Ba", "2a", 0, 0, 0], ["Se", "2c", 0, 0.5, 0.1713], ["Se", "4e", 0.1917, 0.6917, 0.4848]], "relaxed_in": "r²SCAN+rVV10", "starting_structure": "a measured one from the Crystallography Open Database"}, "values": {"host_band_gap_eV": 1.91, "stable_charges": [1, 0, -1], "transition_levels": [{"charges": "+1/0", "above_valence_band_eV": 0.3, "below_conduction_band_eV": 1.61}, {"charges": "0/-1", "above_valence_band_eV": 1.13, "below_conduction_band_eV": 0.78}], "formation_energy_with_fermi_level_at_valence_band_top_eV": {"+1": 3.35, "0": 3.65, "-1": 4.78}, "formation_energy_with_fermi_level_in_mid_gap_eV": 3.65, "growth_for_these_energies": {"favours_the_defect": "most", "chemical_potentials_from_elements_at_0_K_eV": {"N": -1.03, "Se": -0.14}, "in_equilibrium_with": ["N₂ gas at 1000 K and 1 bar", "solid BaSe from the Materials Project"]}, "unpaired_electrons": {"+1": 0, "0": 1, "-1": 0}, "capture_of_a_carrier": {"charge_before": -1, "captures": "hole", "zero_phonon_line_eV": 1.13, "relaxation_energy_eV": 0.45, "mean_phonon_energy_meV": 25, "huang_rhys_factor": 18.1, "classical_barrier_to_nonradiative_capture_eV": 0.26, "emission_peak_if_radiative_eV": 0.68, "emission_width_at_300_K_eV": 0.37}}, "ground_state": {"method": "r²SCAN+rVV10", "program": "our DFT code", "energy_above_hull_meV_per_atom": 0, "magnetic_order": "none"}, "notes_on_the_results": {"notes": ["Charges from +1 to −1 were calculated, in a supercell of 48 atoms whose images lie 10.3 Å apart. There, at one mean-value k-point, away from Γ, VASP relaxed ten defect structures with PBEsol, and then, with r²SCAN+rVV10, the best at each charge that the defect held. A relaxation stops, often at its first step in the second functional, once it is predicted to gain under 4 meV more in the first or 8 meV in the second, and that gain is counted. One that runs out of steps may have up to 50 meV left. The size correction (after Kumagai and Oba) uses a static permittivity of 12.3 to 13.9 by axis. Of two sites it is on the one that is lowest at a charge of −1, by 0.21 eV in PBEsol. Its other charges were started only there, and on another site its levels may differ.", "Aligned by the mean electrostatic potential, HSE06's valence-band top lies 0.35 eV below r²SCAN+rVV10's, and its conduction-band bottom 0.29 eV above r²SCAN+rVV10's, whose gap is 1.28 eV with the supercell's settings. Unless it is said below, a deep level stays put while those edges move, so its depth changes by that edge's shift.", "At a charge of −1, it has 3 Se at 1.92 to 2.12 Å, where Se had 2 Se at 2.38 Å, and lies 1.1 Å off the site. At a charge of 0, with one unpaired electron and 64% of the atoms' spin on one N, it has 2 Se at 1.86 Å, where Se had 2 Se at 2.38 Å, and lies 1.1 Å off the site. At a charge of +1, it has 2 Se at 1.81 to 1.83 Å, where Se had 2 Se at 2.38 Å, and lies 1.0 Å off the site, and one Se atom has moved 0.9 Å towards the defect's site.", "At a charge of −1 the defect can capture a hole from the valence-band top, which frees 1.13 eV. The atoms then move, by 3.4 amu^½ Å in mass-weighted distance, and give 0.45 eV to phonons, so the emission peaks at 0.68 eV. Of that relaxation, 0.10 eV is the correction for the cell's size, mostly for the ions' polarisation beyond it. The motion and its forces are only those within the cell. By the forces that set off that motion, the phonons' mean energy is 25 meV, and so the Huang–Rhys factor is 18. That makes the band 0.25 eV wide at half its height in the cold, and 0.37 eV at 300 K. The two states' parabolas cross 0.26 eV up, which is the classical barrier to capture without light. Any error in HSE06's gap passes into these energies. Stiff modes rule the phonons' mean energy, so the Huang–Rhys factor is a lower bound. In our tests in GaN, this method's emission peaks were 0.15 to 0.9 eV too low.", "The level (+1/0) lies inside r²SCAN's own valence band, and would leave the gap if it moved with that edge to HSE06's. Only the nearest neighbours are listed, so longer bonds may be left out.", "The remaining notes are on the crystal's structure and ground state.", "Learned potentials relaxed some other structures of this formula and put them higher, and DFT didn't calculate them, so one may still be lower."]}, "run_times": {"this_property": ["Our DFT code, r²SCAN single point, 2 runs (8 atoms): 6 s (48 k-points) and 14 s (160 k-points) on 4 vCPUs (Intel Xeon 6975P-C).", "Our DFT code, r²SCAN single point with band energies, 5 runs (8 atoms): from 6 s (48 k-points, bands at 6 k-points) to 34 s (48 k-points, bands at 47 k-points) on 4 vCPUs, summing to 68 s.", "Our DFT code, HSE06 single point with band energies (8 atoms, 64 k-points, bands at 1 k-point): 53 s on 16 vCPUs (AMD EPYC).", "Our DFT code, r²SCAN DFPT Γ-point phonons, permittivity and Born charges with their ground state (8 atoms, 90 k-points, further k-points of its own for the field's response): 52 s on 16 vCPUs (AMD EPYC).", "pydefect, finite-size charge corrections, 20 runs: 2 to 3 s each on 4 vCPUs, summing to 45 s.", "Its runs, timed or not, include those on the perfect crystal, and any on an element, but not those behind its hull of competing phases."]}}